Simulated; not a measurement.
{"step": "Al(CH3)2* + MoCl5* → Al(CH3)2Cl* + MoCl4*", "face": "Mo(321)", "about": "Part of a network of reactions for the thermal atomic layer deposition of Mo on itself. The slab was cut from the crystal at rev-vdW-DF2's lattice (a = 3.149 Å), and is 8.2 Å thick, with its lowest 45% of atoms held. It has narrow (110) terraces, between close-packed steps. In rev-vdW-DF2's tests of this slab with Cl, CO and an adatom, a finer k-mesh than the energies' moved an energy of adsorption by up to 0.02 eV (0.9%), a wider cell (where the site was the same) by 0.010 eV (0.5%), and more held layers by 0.007 eV (0.4%), where the percentages are of those energies' mean size.", "method": "Plane-wave PAW DFT in our DFT code. rev-vdW-DF2 made the structures and vibrations, from starts that learned potentials proposed, and r²SCAN+rVV10, optB88-vdW and RPBE are single points on those structures. optB88-vdW is close kin to rev-vdW-DF2, so their agreement shows little, and RPBE has no dispersion, so it binds large fragments too weakly. A star marks what is adsorbed. Each fragment is alone in its cell on a clean face, where a film that grows is crowded and rough. Energies are electronic, with no zero-point energy unless they say so. The slab is Mo66, with its lowest 30 atoms held, in a cell of 1.11 nm² by 25 Å, with a dipole correction. Its k-mesh is 2×2 shifted for structures and 3×3 for energies, which are extrapolated from a Gaussian smearing of 0.2 eV. Each energy had a search for lower electronic states. rev-vdW-DF2's also tested for a magnet, and the other methods have spin only where it found one. Reactants and products are each at their lowest found, and apart, from runs that aren't among those timed here. For a metal complex that any cycle doses, a whole silane, H2, O2, O3 and N2O, that is only among the forms in which it lands from the gas.", "search": "The learned potential PET-MAD began 36 scans and 80 guesses with the bonds half made, and refined the lowest.", "known_errors": ["Against 9 binding energies of H, O and small molecules on Ru, Rh and Ir, derived from measurements, the mean absolute error was 0.33 eV (29% of the mean size) in rev-vdW-DF2, 0.49 (43%) in r²SCAN+rVV10, 0.33 (29%) in optB88-vdW and 0.29 (25%) in RPBE. In rev-vdW-DF2, all of them were too strong. RPBE's error is mostly that of NH₃ and two alkanes, which it binds too weakly or not at all. In rev-vdW-DF2, 7 differences between them of over 0.2 eV (0.61 on average) were 25% off, and 100% had the right sign. So rev-vdW-DF2 missed our pass mark (0.2 eV and 25%, with differences under 50% off and 85% right in sign). Trends between faces are barely tested. No measured case had a halogen, a precursor or a large ligand, or was on Mo or a compound.", "In all 26 whole reactions that were checked against tabulated enthalpies (of metal halides, carbonyls and RuO₄), all four methods put the way from the gaseous precursor to the film too far uphill, by a mean 1.6 to 1.9 eV a molecule (47% to 57% of the mean size). Their spread doesn't show this error, and how it's shared among the steps is unknown.", "A random 162 steps were searched again on PET-MAD alone, about three times as hard and from another seed. In rev-vdW-DF2 its top was over 0.1 eV lower (about 14% of a typical barrier) in 24, and that much higher in 11. Only 10 of the lower ones were converged saddles that lead to the products, and those were at most 0.5 eV lower.", "As a test of the program alone, VASP made r²SCAN+rVV10 single points on the same structures for 1099 steps of smaller fragments without spin. Its barriers differed from our DFT code's by a mean 0.004 eV (0.6% of their mean size), and by at most 0.03."], "outcome": "Its barrier is unknown, which doesn't show that the step is slow. The search with the potential found no path from these reactants to these products.", "reaction_energy_eV": {"rev-vdW-DF2": -0.5, "r²SCAN+rVV10": -0.58, "optB88-vdW": -0.58, "RPBE": -0.33, "range": "0.25 eV, 50% of their mean size (0.08 eV without RPBE)", "signs": "agree"}, "run_times": ["a search for a fragment's poses with the learned potential PET-MAD (75 atoms): 418 s on 16 vCPUs (AMD EPYC).", "a search for a step's saddles with the learned potential PET-MAD (81 atoms): 1,858 s on 16 vCPUs (Intel Xeon)."]}